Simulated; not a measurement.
{"formula": "NaZnUN3", "space_group": "P2_1/m", "property": "band gap", "method": {"name": "HSE06, without phonons or spin–orbit coupling, but for the values that name the coupling", "program": "dft", "known_error": "In our three tests on gaps that end in an empty f level, HSE06 without spin–orbit coupling lay 0 to 1.1 eV above the measured optical gap."}, "notes": ["HSE06's band edges were sought on its k-mesh, at points where the ground state's bands lie at or near their edges, and where its own levels pointed to a narrower gap. So a place that symmetry doesn't fix is usually taken from those bands, and is only rough.", "The change that spin–orbit coupling makes to the gap is from HSE06 made self-consistent with it.", "Coordinates of k are in the reciprocal axes of the conventional cell.", "The remaining notes are on the crystal's structure and ground state.", "One of its competing phases is an azide, and r²SCAN makes azides too stable beside N₂. So an azide can seem stable though the real one would release energy by giving off N₂.", "In our tests against measurement, r²SCAN bound U₂N₃ too strongly, by 0.12 to 0.15 eV per atom, though it had UN's formation energy right."], "structure": {"cell": {"a": 5.914, "b": 3.532, "c": 8.237, "beta": 100.84}, "sites": [["Na", "2e", 0.1178, 0.25, 0.1816], ["Zn", "2e", 0.8199, 0.25, 0.4635], ["U", "2e", 0.3814, 0.25, 0.8198], ["N", "2e", 0.0567, 0.25, 0.6633], ["N", "2e", 0.5256, 0.25, 0.3057], ["N", "2e", 0.6881, 0.25, 0.0203]], "relaxed_in": "r²SCAN", "starting_structure": "a calculated one from the Alexandria database"}, "values": {"band_gap_eV": 2.28, "gap_type": "indirect", "valence_top_at": "Γ", "conduction_bottom_at": "near k = (0.42, 0, −0.14)", "least_direct_gap_eV": 2.35, "least_direct_gap_at": "near k = (0.25, 0, −0.25)", "band_gap_with_spin_orbit_eV": 2.16, "least_direct_gap_with_spin_orbit_eV": 2.21}, "ground_state": {"method": "r²SCAN", "program": "dft", "energy_above_hull_meV_per_atom": 40, "band_gap_eV": 1.11, "band_gap_with_spin_orbit_eV": 1.01, "magnetic_order": "none"}, "run_times": {"this_property": ["HSE06 single point with band energies, 2 runs (12 atoms): 30 s (30 k-points, bands at 3 k-points) and 2.4 min (96 k-points, bands at 6 k-points) on 16 vCPUs (Intel Xeon).", "HSE06+SOC single point with band energies (12 atoms, 30 k-points, bands at 3 k-points): 2.6 min on 16 vCPUs (Intel Xeon).", "Together these used 88 vCPU-minutes."]}}